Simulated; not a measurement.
{"series": "Ions by the loss of SiH3 from Si(SiH3)X, in the gas", "what_changes": "the ligand X", "about": "These values are gathered from the members' own records, and the series may have further members that aren't given here. A pair of members is compared in the methods that have both. The methods disagree on it if two put it in opposite orders, each by more than any stated margin, and it's otherwise too close to tell if one is within that margin. Signs are counted likewise. A percentage is null where the mean size is within the margin. Agreement between methods doesn't show that they're right.", "quantities": [{"quantity": "the threshold at 0 K of dissociative attachment, with the electron on what is lost, in eV", "methods_and_checks": ["A threshold is the least energy that an electron has to bring for the parts at rest, with no barrier or resonance calculated, and a negative one means that the step gives out energy. Single points in PySCF, in a triple-zeta basis with diffuse functions (quadruple zeta for CCSD(T)), on ωB97X-D3(BJ) structures, with a shared spin–orbit shift and, unless the value is vertical, zero-point energy. A member may never have been made. Each ion has the lowest form that any start reached. Other isomers weren't searched for, and may lie lower. Thresholds of attachment aren't checked against measurements."], "members": [{"member": "e⁻ + SiH3SiH → SiH + SiH3⁻ (X = H)", "ωB97M-V": 1.23, "PBE0-D3(BJ)": 1.27, "r²SCAN-D4": 1.21, "B2GP-PLYP-D3(BJ)": 1.32, "CCSD(T)": 1.24}, {"member": "e⁻ + SiMe(SiH3) → SiMe + SiH3⁻ (X = Me)", "ωB97M-V": 1.18, "PBE0-D3(BJ)": 1.21, "r²SCAN-D4": 1.13, "B2GP-PLYP-D3(BJ)": 1.29, "CCSD(T)": 1.19}, {"member": "e⁻ + Si(SiH3)2 → Si(SiH3) + SiH3⁻ (X = SiH3, silyl)", "ωB97M-V": 1.29, "PBE0-D3(BJ)": 1.34, "r²SCAN-D4": 1.27, "B2GP-PLYP-D3(BJ)": 1.4, "CCSD(T)": 1.28}, {"member": "e⁻ + Si(SiH3)F → SiF + SiH3⁻ (X = F)", "ωB97M-V": 1.0, "PBE0-D3(BJ)": 1.03, "r²SCAN-D4": 0.97, "B2GP-PLYP-D3(BJ)": 1.1, "CCSD(T)": 1.02}, {"member": "e⁻ + Si(SiH3)Cl → SiCl + SiH3⁻ (X = Cl)", "ωB97M-V": 1.03, "PBE0-D3(BJ)": 1.06, "r²SCAN-D4": 0.98, "B2GP-PLYP-D3(BJ)": 1.14, "CCSD(T)": 1.04}], "agreement": {"margin": 0.05, "all methods": {"on_each_member's_sign": {"agree": 5, "disagree": 0}, "on_each_pair's_order": {"agree": 7, "disagree": 0, "too_close_to_tell": 3}}, "PBE0-D3(BJ) against ωB97M-V": {"on_each_member's_sign": {"agree": 5, "disagree": 0}, "on_each_pair's_order": {"agree": 8, "disagree": 0, "too_close_to_tell": 2}, "mean_difference": 0.036, "mean_absolute_difference_as_percent_of_the_mean_size": 3.1, "mean_absolute_difference_in_changes_between_members_as_percent_of_their_mean_size": 6.4}, "r²SCAN-D4 against ωB97M-V": {"on_each_member's_sign": {"agree": 5, "disagree": 0}, "on_each_pair's_order": {"agree": 8, "disagree": 0, "too_close_to_tell": 2}, "mean_difference": -0.034, "mean_absolute_difference_as_percent_of_the_mean_size": 3.0, "mean_absolute_difference_in_changes_between_members_as_percent_of_their_mean_size": 11.5}, "B2GP-PLYP-D3(BJ) against ωB97M-V": {"on_each_member's_sign": {"agree": 5, "disagree": 0}, "on_each_pair's_order": {"agree": 8, "disagree": 0, "too_close_to_tell": 2}, "mean_difference": 0.104, "mean_absolute_difference_as_percent_of_the_mean_size": 9.1, "mean_absolute_difference_in_changes_between_members_as_percent_of_their_mean_size": 6.4}, "CCSD(T) against ωB97M-V": {"on_each_member's_sign": {"agree": 5, "disagree": 0}, "on_each_pair's_order": {"agree": 7, "disagree": 0, "too_close_to_tell": 3}, "mean_difference": 0.008, "mean_absolute_difference_as_percent_of_the_mean_size": 1.0, "mean_absolute_difference_in_changes_between_members_as_percent_of_their_mean_size": 7.7}}}, {"quantity": "the threshold at 0 K of dissociative ionisation, in eV", "methods_and_checks": ["A threshold is the least energy that an electron has to bring for the parts at rest, with no barrier or resonance calculated, and a negative one means that the step gives out energy. Single points in PySCF, in a triple-zeta basis with diffuse functions (quadruple zeta for CCSD(T)), on ωB97X-D3(BJ) structures, with a shared spin–orbit shift and, unless the value is vertical, zero-point energy. A member may never have been made. Each ion has the lowest form that any start reached. Other isomers weren't searched for, and may lie lower. The check that follows covers only the members that are marked as within it. On 16 measured thresholds of dissociative ionisation (of halomethanes, three hydrides and three carbonyls), ωB97M-V is off by a mean of 0.25 eV (2.1%), which passes the limit of 3% that was set beforehand, as do its trends."], "members": [{"member": "e⁻ + SiH3SiH → SiH⁺ + SiH3 + 2 e⁻ (X = H)", "ωB97M-V": 10.41, "PBE0-D3(BJ)": 10.66, "r²SCAN-D4": 10.68, "B2GP-PLYP-D3(BJ)": 10.43, "CCSD(T)": 10.53}, {"member": "e⁻ + SiMe(SiH3) → SiMe⁺ + SiH3 + 2 e⁻ (X = Me)", "ωB97M-V": 9.42, "PBE0-D3(BJ)": 9.62, "r²SCAN-D4": 9.57, "B2GP-PLYP-D3(BJ)": 9.48, "CCSD(T)": 9.58}, {"member": "e⁻ + Si(SiH3)2 → Si(SiH3)⁺ + SiH3 + 2 e⁻ (X = SiH3, silyl)", "ωB97M-V": 10.22, "PBE0-D3(BJ)": 10.42, "r²SCAN-D4": 10.42, "B2GP-PLYP-D3(BJ)": 10.25, "CCSD(T)": 10.31}, {"member": "e⁻ + Si(SiH3)F → SiF⁺ + SiH3 + 2 e⁻ (X = F)", "ωB97M-V": 9.61, "PBE0-D3(BJ)": 9.87, "r²SCAN-D4": 9.8, "B2GP-PLYP-D3(BJ)": 9.67, "CCSD(T)": 9.75}, {"member": "e⁻ + Si(SiH3)Cl → SiCl⁺ + SiH3 + 2 e⁻ (X = Cl)", "ωB97M-V": 9.59, "PBE0-D3(BJ)": 9.82, "r²SCAN-D4": 9.73, "B2GP-PLYP-D3(BJ)": 9.66, "CCSD(T)": 9.72}], "agreement": {"margin": 0.05, "all methods": {"on_each_member's_sign": {"agree": 5, "disagree": 0}, "on_each_pair's_order": {"agree": 9, "disagree": 0, "too_close_to_tell": 1}}, "PBE0-D3(BJ) against ωB97M-V": {"on_each_member's_sign": {"agree": 5, "disagree": 0}, "on_each_pair's_order": {"agree": 9, "disagree": 0, "too_close_to_tell": 1}, "mean_difference": 0.228, "mean_absolute_difference_as_percent_of_the_mean_size": 2.3, "mean_absolute_difference_in_changes_between_members_as_percent_of_their_mean_size": 6.5}, "r²SCAN-D4 against ωB97M-V": {"on_each_member's_sign": {"agree": 5, "disagree": 0}, "on_each_pair's_order": {"agree": 9, "disagree": 0, "too_close_to_tell": 1}, "mean_difference": 0.19, "mean_absolute_difference_as_percent_of_the_mean_size": 1.9, "mean_absolute_difference_in_changes_between_members_as_percent_of_their_mean_size": 11.9}, "B2GP-PLYP-D3(BJ) against ωB97M-V": {"on_each_member's_sign": {"agree": 5, "disagree": 0}, "on_each_pair's_order": {"agree": 9, "disagree": 0, "too_close_to_tell": 1}, "mean_difference": 0.048, "mean_absolute_difference_as_percent_of_the_mean_size": 0.5, "mean_absolute_difference_in_changes_between_members_as_percent_of_their_mean_size": 5.0}, "CCSD(T) against ωB97M-V": {"on_each_member's_sign": {"agree": 5, "disagree": 0}, "on_each_pair's_order": {"agree": 9, "disagree": 0, "too_close_to_tell": 1}, "mean_difference": 0.128, "mean_absolute_difference_as_percent_of_the_mean_size": 1.3, "mean_absolute_difference_in_changes_between_members_as_percent_of_their_mean_size": 6.1}}}, {"quantity": "the threshold at 0 K of dissociative attachment, with the electron on what remains, in eV", "methods_and_checks": ["A threshold is the least energy that an electron has to bring for the parts at rest, with no barrier or resonance calculated, and a negative one means that the step gives out energy. Single points in PySCF, in a triple-zeta basis with diffuse functions (quadruple zeta for CCSD(T)), on ωB97X-D3(BJ) structures, with a shared spin–orbit shift and, unless the value is vertical, zero-point energy. A member may never have been made. Each ion has the lowest form that any start reached. Other isomers weren't searched for, and may lie lower. Thresholds of attachment aren't checked against measurements."], "members": [{"member": "e⁻ + SiH3SiH → SiH⁻ + SiH3 (X = H)", "ωB97M-V": 1.55, "PBE0-D3(BJ)": 1.24, "r²SCAN-D4": 1.02, "B2GP-PLYP-D3(BJ)": 1.42, "CCSD(T)": 1.37}, {"member": "e⁻ + SiMe(SiH3) → SiMe⁻ + SiH3 (X = Me)", "ωB97M-V": 1.93, "PBE0-D3(BJ)": 1.62, "r²SCAN-D4": 1.4, "B2GP-PLYP-D3(BJ)": 1.78, "CCSD(T)": 1.73}, {"member": "e⁻ + Si(SiH3)2 → Si(SiH3)⁻ + SiH3 (X = SiH3, silyl)", "ωB97M-V": 1.09, "PBE0-D3(BJ)": 0.81, "r²SCAN-D4": 0.59, "B2GP-PLYP-D3(BJ)": 0.98, "CCSD(T)": 0.91}, {"member": "e⁻ + Si(SiH3)F → SiF⁻ + SiH3 (X = F)", "ωB97M-V": 1.7, "PBE0-D3(BJ)": 1.39, "r²SCAN-D4": 1.21, "B2GP-PLYP-D3(BJ)": 1.57, "CCSD(T)": 1.56}, {"member": "e⁻ + Si(SiH3)Cl → SiCl⁻ + SiH3 (X = Cl)", "ωB97M-V": 1.36, "PBE0-D3(BJ)": 1.07, "r²SCAN-D4": 0.88, "B2GP-PLYP-D3(BJ)": 1.22, "CCSD(T)": 1.19}], "agreement": {"margin": 0.05, "all methods": {"on_each_member's_sign": {"agree": 5, "disagree": 0}, "on_each_pair's_order": {"agree": 10, "disagree": 0}}, "PBE0-D3(BJ) against ωB97M-V": {"on_each_member's_sign": {"agree": 5, "disagree": 0}, "on_each_pair's_order": {"agree": 10, "disagree": 0}, "mean_difference": -0.3, "mean_absolute_difference_as_percent_of_the_mean_size": 19.7, "mean_absolute_difference_in_changes_between_members_as_percent_of_their_mean_size": 4.0}, "r²SCAN-D4 against ωB97M-V": {"on_each_member's_sign": {"agree": 5, "disagree": 0}, "on_each_pair's_order": {"agree": 10, "disagree": 0}, "mean_difference": -0.506, "mean_absolute_difference_as_percent_of_the_mean_size": 33.2, "mean_absolute_difference_in_changes_between_members_as_percent_of_their_mean_size": 6.9}, "B2GP-PLYP-D3(BJ) against ωB97M-V": {"on_each_member's_sign": {"agree": 5, "disagree": 0}, "on_each_pair's_order": {"agree": 10, "disagree": 0}, "mean_difference": -0.132, "mean_absolute_difference_as_percent_of_the_mean_size": 8.7, "mean_absolute_difference_in_changes_between_members_as_percent_of_their_mean_size": 4.5}, "CCSD(T) against ωB97M-V": {"on_each_member's_sign": {"agree": 5, "disagree": 0}, "on_each_pair's_order": {"agree": 10, "disagree": 0}, "mean_difference": -0.174, "mean_absolute_difference_as_percent_of_the_mean_size": 11.4, "mean_absolute_difference_in_changes_between_members_as_percent_of_their_mean_size": 6.4}}}]}